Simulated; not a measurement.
{"formula": "Ba2Cr3As2O2", "space_group": "I4/mmm", "property": "pair of antisites", "of": {"defect": "Ba and Cr on each other's sites", "ends_as": "another defect, in which an exchanged atom lies far from the site that it was given", "charge": 0}, "method": {"name": "r²SCAN supercell, relaxed in a fixed cell", "program": "dft", "known_error": "It wasn't checked against measurement; in our tests larger cells changed it by up to 0.52 eV, and may change it by more where the two atoms aren't neighbours or leave their sites."}, "notes": ["Two nearby atoms of unlike elements, from among As, Ba and Cr, were exchanged in an antiferromagnetic supercell of 90 atoms that repeats every 9.1 Å, and all atoms were relaxed in the fixed cell.", "An element's sites are numbered in the order in which the structure lists them.", "The remaining notes are on the crystal's structure and ground state.", "r²SCAN can give a metal moments that are too large, or that the real one lacks, and can choose the wrong order.", "r²SCAN's large moments on Cr made several metals' volumes over 5% too large in our tests.", "r²SCAN puts the magnetic metals Cr, Fe and Co too low in energy beside many of their compounds, so this crystal's energy above the hull may be too high."], "structure": {"cell": {"a": 4.089, "c": 20.642}, "sites": [["Ba", "4e", 0, 0, 0.4109], ["Cr", "2a", 0, 0, 0], ["Cr", "4d", 0, 0.5, 0.25], ["As", "4e", 0, 0, 0.1768], ["O", "4c", 0, 0.5, 0]], "relaxed_in": "r²SCAN", "starting_structure": "a calculated one from the Open Quantum Materials Database"}, "values": {"energy_to_exchange_two_nearby_atoms_eV": 3.75}, "ground_state": {"method": "r²SCAN", "program": "dft", "energy_above_hull_meV_per_atom": 17, "magnetic_order": "antiferromagnetic"}, "notes_on_the_results": {"notes": ["The cheapest pair is Ba–Cr1 (3.43 Å), whose exchange takes 3.75 eV.", "The exchanged Cr ends 1.6 Å from the site that it was given, so the energy is that of what the swap turns into, and not of a plain pair of antisites. The distances that shorten by 0.4 Å or more, to under 3.6 Å, are 1 As–Ba from 3.65 to 3.20 Å, 4 Cr–Cr from 3.90 to 2.74 Å, 4 As–Cr from 3.41 to 2.77 Å and 1 As–Cr from 4.83 to 3.37 Å. In all, 1 Cr, 1 Ba and 1 O move by 0.6 to 1.6 Å.", "The exchanged atoms' moments: Cr −3.6 μB, against −2.9 on its own site. Each is counted in a sphere whose size follows the atom's shortest bond, so part of a change can come from that. It has a net moment of 0.57 μB.", "A learned potential (PET-OMat) gave DFT its first guess. It also pushed the atoms around this pair to look for other minima, and the lowest that it reached in that way led DFT to a higher form. Also relaxed: Ba–Cr1 (3.43 Å) from a pushed guess, 0.34 eV higher. That comparison is only on the relaxation's coarser k-points. Further pairs were relaxed only with that potential, which puts Ba–Cr2 (3.90 Å), As–Cr1 (3.65 Å), As–Cr2 (2.54 Å) and As–Ba (3.41 Å) higher, though it can misrank them."]}, "run_times": {"this_property": ["The learned potential PET-OMat, relaxations of a supercell with an antisite pair (90 atoms, 5 defect positions): 1.9 min on 16 vCPUs (AMD EPYC).", "r²SCAN relaxation in a fixed cell, 4 runs (90 atoms, 12 k-points, spin-polarised): from 2.4 min (5 steps) to 14 min (7 steps) on 16 vCPUs, summing to 32 min.", "r²SCAN single point, 3 runs (spin-polarised): from 52 s (18 atoms, 500 k-points) to 4.8 min (90 atoms, 12 k-points) on 16 vCPUs, summing to 7.2 min.", "r²SCAN single point (18 atoms, 60 k-points, spin-polarised): 50 s on 4 vCPUs (Intel Xeon).", "r²SCAN single point (90 atoms, 100 k-points, spin-polarised): 18 min on 32 vCPUs (Intel Xeon).", "Together these used 21 vCPU-hours.", "Its runs, timed or not, include those on the perfect crystal."]}}